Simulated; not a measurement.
{"formula": "BAs", "space_group": "F-43m", "property": "a dopant's or impurity's charge states, levels and formation energy", "of": {"defect": "interstitial H"}, "series": ["Guests between the atoms in BAs (F-43m)", "H between the atoms in different crystals"], "results": {"r²SCAN": {"method": {"name": "r²SCAN supercell at one k-point, searched from several starting structures in PBEsol, corrected for its size, and set against HSE06's band edges, with the energies of the states that are stable or nearly so from a larger supercell of 128 atoms at four k-points", "program": "VASP 6.6.1 for the supercells and the alignment of the band edges, and our DFT code for the host's permittivities, gap in HSE06 and competing phases, with our own scripts for the search, the relaxations and the size correction", "known_error": "As it's run here, this method wasn't tested against measurement for this sort of defect. Formation energies were checked only for 8 interstitial 3d metals in Si, and were 0.43 eV (16%) from measured ones on average, and mostly too low.", "formation_energies": "They are VASP's, all lowered by 0.03 eV, which is our DFT code's difference from it on single points at a charge of 0, each with its own elements. That is because VASP's PAW files here are lighter."}, "values": {"host_band_gap_in_HSE06_eV": 1.83, "stable_charges": [1, 0, -1], "transition_levels": [{"charges": "+1/0", "above_valence_band_eV": 0.67, "below_conduction_band_eV": 1.16}, {"charges": "0/-1", "above_valence_band_eV": 1.06, "below_conduction_band_eV": 0.77}], "formation_energy_with_fermi_level_at_valence_band_top_eV": {"+1": 2.4, "0": 3.07, "-1": 4.13}, "formation_energy_with_fermi_level_in_mid_gap_eV": 3.07, "growth_for_these_energies": {"favours_the_defect": "most", "chemical_potentials_from_elements_at_0_K_eV": {"H": -0.71}, "in_equilibrium_with": ["H₂ gas at 1000 K and 1 bar"]}, "unpaired_electrons": {"+1": 0, "0": 1, "-1": 0}, "capture_of_a_carrier": {"check_of_the_relaxation_energy": {"method": "r²SCAN in VASP, on its own structures, corrected for each cell's size", "in_the_first_supercell_at_one_k_point_eV": 0.54, "in_128_atoms_with_four_k_points_eV": 0.45, "note": "If the defect's level is nearly degenerate, those four can hide a real Jahn–Teller distortion, and that cell's value may itself be too low."}, "charge_before": -1, "captures": "hole", "zero_phonon_line_eV": 1.06, "relaxation_energy_eV": 0.54, "mean_phonon_energy_meV": null, "huang_rhys_factor": null, "classical_barrier_to_nonradiative_capture_eV": null, "emission_peak_if_radiative_eV": 0.52, "emission_width_at_300_K_eV": null}}, "bader_charges": {"method": "Bader's partition of r²SCAN's density in our DFT code, on VASP's structures and spins, in units of e. They are usually much smaller than formal charges.", "by_the_cell's_charge": {"+1": {"guest": -0.53, "nearest_neighbours": [{"element": "B", "count": 1, "mean_charge": 0.42, "in_the_perfect_crystal": 0.21}]}, "0": {"guest": -0.51, "nearest_neighbours": [{"element": "B", "count": 1, "in_the_perfect_crystal": 0.21}]}, "−1": {"guest": -0.61, "nearest_neighbours": [{"element": "B", "count": 1, "mean_charge": 0.72, "in_the_perfect_crystal": 0.21}]}}}, "second_code": {"method": "Our DFT code repeated the stable states in r²SCAN as single points on VASP's structures and spins, with its own PAW files and its own energies of the elements. It then searched each for a lower electronic state, with the spin free and the atoms held. The structures, the band edges, any change in a larger supercell and any hydrogen-like estimate are taken from the first calculation, so those aren't checked.", "levels_above_valence_band": {"(+1/0)": {"VASP_eV": 0.67, "dft_eV": 0.66, "difference_as_percent_of_the_gap": -0.4}, "(0/−1)": {"VASP_eV": 1.06, "dft_eV": 1.05, "difference_as_percent_of_the_gap": -0.4}}, "formation_energy_from_the_elements_in_mid_gap": {"VASP_eV": 2.39, "dft_eV": 2.36, "difference_as_percent": -1.2}, "search_by_charge": {"+1": "It found no state more than 0.05 eV lower.", "0": "It found no state more than 0.05 eV lower.", "−1": "It found no state more than 0.05 eV lower."}}, "g0w0": {"method": "Our DFT code ran G₀W₀ from r²SCAN, without spin–orbit coupling, on the host's own cell, with a k-mesh of 5×5×5, and on the defect's closed shells, with the supercell's 54 sites and one k-point. A closed shell's quasiparticle gives the level with the atoms held, and our own code corrects that for the cell's size, taking its charge as a point. VASP's energy of the relaxation that follows is added where an electron leaves, and subtracted where one arrives. A level that takes several electrons at once is the mean of its steps. These levels weren't converged in the cell's size or checked against measurements, and a d or f level can depend strongly on the functional from which G₀W₀ starts.", "host's_gap_eV": 2.01, "levels": {"(+1/0)": {"r²SCAN's_level_as_percent_of_HSE06's_gap": 37, "G₀W₀'s_level_above_its_valence_band_eV": 0.81, "as_percent_of_its_gap": 40, "steps": [{"from_charge": 1, "to_charge": 0, "G₀W₀'s_level_with_the_atoms_held_eV": 1.41, "r²SCAN's_relaxation_energy_eV": 0.54, "change_in_a_larger_supercell_eV": -0.05}]}, "(0/−1)": {"r²SCAN's_level_as_percent_of_HSE06's_gap": 58, "G₀W₀'s_level_above_its_valence_band_eV": 1.11, "as_percent_of_its_gap": 55, "steps": [{"from_charge": -1, "to_charge": 0, "G₀W₀'s_level_with_the_atoms_held_eV": 0.67, "r²SCAN's_relaxation_energy_eV": 0.54, "change_in_a_larger_supercell_eV": -0.09}]}}}}, "HSE06": {"method": {"name": "HSE06 supercell at one k-point, with the atoms relaxed from where r²SCAN left them after a search in PBEsol, and corrected for its size, with r²SCAN's changes of energy in a larger supercell of 128 atoms at four k-points", "program": "Our DFT code, after the semilocal runs in VASP 6.6.1, with our own scripts for the search, the relaxations and the size correction", "known_error": "As it's run here, this method wasn't tested against measurement for this sort of defect."}, "values": {"host_band_gap_eV": 1.83, "stable_charges": [1, 0, -1], "transition_levels": [{"charges": "+1/0", "above_valence_band_eV": 0.7, "below_conduction_band_eV": 1.13}, {"charges": "0/-1", "above_valence_band_eV": 0.97, "below_conduction_band_eV": 0.86}], "capture_of_a_carrier": {"check_of_the_relaxation_energy": {"method": "r²SCAN in VASP, on its own structures, corrected for each cell's size", "in_the_first_supercell_at_one_k_point_eV": 0.54, "in_128_atoms_with_four_k_points_eV": 0.45, "note": "If the defect's level is nearly degenerate, those four can hide a real Jahn–Teller distortion, and that cell's value may itself be too low."}, "charge_before": -1, "captures": "hole", "zero_phonon_line_eV": 0.97, "relaxation_energy_eV": 0.56, "mean_phonon_energy_meV": null, "huang_rhys_factor": null, "classical_barrier_to_nonradiative_capture_eV": null, "emission_peak_if_radiative_eV": null, "emission_width_at_300_K_eV": null}}}, "DD-RSH-CAM": {"method": {"name": "DD-RSH-CAM supercell at one k-point, with the atoms relaxed from where r²SCAN left them after a search in PBEsol, and corrected for its size, with r²SCAN's changes of energy in a larger supercell of 128 atoms at four k-points", "program": "Our DFT code, after the semilocal runs in VASP 6.6.1, with our own scripts for the search, the relaxations and the size correction", "known_error": "As it's run here, this method wasn't tested against measurement for this sort of defect."}, "values": {"host_band_gap_eV": 1.79, "stable_charges": [1, 0, -1], "transition_levels": [{"charges": "+1/0", "above_valence_band_eV": 0.72, "below_conduction_band_eV": 1.07}, {"charges": "0/-1", "above_valence_band_eV": 0.97, "below_conduction_band_eV": 0.82}]}}}, "formation_energy_from_the_elements_in_mid_gap": {"about": "The guest comes from its element at 0 K, and any atom that it replaces returns to its own, so no compound limits their chemical potentials. The Fermi level is in the middle of HSE06's gap, and each method has its own lowest charge there. The elements have r²SCAN's structures and magnetic orders in each method, but for weak moments and moves worth under 0.05 eV, and any change that r²SCAN found in a larger supercell is added in each. Unless it's noted otherwise, the r²SCAN and rev-vdW-DF2 values are VASP's, shifted by our DFT code's difference from it on single points in r²SCAN. The HSE06 value comes from the same code and supercells as its levels, with no dispersion forces. The rev-vdW-DF2 value comes from single points in VASP on r²SCAN's structures and spins, at each charge within 0.5 eV of the lowest in r²SCAN. HSE06's and rev-vdW-DF2's formation energies haven't been checked against measurements. The charge in mid-gap is 0 in r²SCAN, 0 in HSE06, −1 in rev-vdW-DF2.", "r²SCAN": {"program": "VASP, shifted towards our DFT code", "charge": 0, "energy_eV": 2.36}, "HSE06": {"program": "our DFT code", "charge": 0, "energy_eV": 2.43, "by_charge_with_fermi_level_at_valence_band_top_eV": {"+1": 1.73, "0": 2.43, "−1": 3.4}}, "rev-vdW-DF2": {"program": "VASP, shifted towards our DFT code", "charge": -1, "energy_eV": 2.26}, "agreement": {"on_the_sign": "they agree", "spread_eV": 0.17, "spread_as_percent_of_the_mean_size": 7}}, "explaining_quantities": {"about": "These are for the first supercell, and the charges that came out stable, except those whose energy is only an estimate. Each functional relaxes from the last one's structure, and stops once it's predicted to gain under 8 meV more (16 in r²SCAN, after its first step), so distances may be a few hundredths of an Å off its own minimum, or still the last one's. One k-point can split bonds that should be equal, by as much as 6% for a soft centre in a narrow gap, and so a splitting of that size doesn't show a real distortion. A guest's move off its site may be false too. Orbitals are Kohn–Sham ones at the supercell's one k-point, which misses the band edges, and count from that functional's own valence-band top with no correction for the cell's charge, so they aren't transition levels. The nearest atoms needn't all be bonded.", "host_band_edges_on_r²SCAN's_structure_with_the_mean_potentials_aligned": {"r²SCAN": {"valence_band_top_eV": 0.0, "conduction_band_bottom_eV": 1.37}, "HSE06": {"valence_band_top_eV": -0.3, "conduction_band_bottom_eV": 1.52}}, "host_static_permittivity_in_r²SCAN_principal_values": [9.4, 9.4, 9.4], "r²SCAN": {"moments_and_shares": "within VASP's atomic spheres", "by_charge": {"+1": {"nearest_atoms_Å": {"B": [1.24, 2.48], "As": [1.65, 2.19]}, "largest_move_of_a_host_atom_Å": 0.28, "the_cell's_moment_μB": 0, "highest_filled_orbital": {"eV": -0.43, "percent_on_the_guest": 1}, "lowest_empty_orbital": {"eV": 1.09, "percent_on_the_guest": 4}}, "0": {"no_atom_moved_in_this_functional": true, "nearest_atoms_Å": {"B": [1.22], "As": [1.69, 2.51, 2.54]}, "largest_move_of_a_host_atom_Å": 0.48, "the_cell's_moment_μB": 1, "moment_on_the_guest_μB": 0.01, "highest_filled_orbital": {"eV": 0.53, "percent_on_the_guest": 4}, "lowest_empty_orbital": {"eV": 1.35, "percent_on_the_guest": 4}}, "-1": {"nearest_atoms_Å": {"B": [1.22, 2.19, 2.19], "As": [2.28]}, "largest_move_of_a_host_atom_Å": 0.61, "the_cell's_moment_μB": 0, "highest_filled_orbital": {"eV": 0.21, "percent_on_the_guest": 11}, "lowest_empty_orbital": {"eV": 2.01, "percent_on_the_guest": 0}}}}, "HSE06": {"moments_and_shares": "Hirshfeld's and Voronoi's, in our DFT code", "by_charge": {"+1": {"nearest_atoms_Å": {"B": [1.25, 2.47], "As": [1.65, 2.21]}, "largest_move_of_a_host_atom_Å": 0.31, "the_cell's_moment_μB": 0, "highest_filled_orbital": {"eV": -0.51, "percent_on_the_guest": 1}, "lowest_empty_orbital": {"eV": 1.63, "percent_on_the_guest": 8}}, "0": {"nearest_atoms_Å": {"B": [1.2], "As": [1.69, 2.52, 2.54]}, "largest_move_of_a_host_atom_Å": 0.49, "the_cell's_moment_μB": 1, "moment_on_the_guest_μB": 0.04, "highest_filled_orbital": {"eV": 0.57, "percent_on_the_guest": 11}, "lowest_empty_orbital": {"eV": 1.84, "percent_on_the_guest": 9}}, "-1": {"nearest_atoms_Å": {"B": [1.21, 2.18, 2.18, 2.27]}, "largest_move_of_a_host_atom_Å": 0.65, "the_cell's_moment_μB": 0, "highest_filled_orbital": {"eV": 0.16, "percent_on_the_guest": 10}, "lowest_empty_orbital": {"eV": 2.48, "percent_on_the_guest": 1}}}}, "DD-RSH-CAM": {"moments_and_shares": "Hirshfeld's and Voronoi's, in our DFT code", "by_charge": {"+1": {"nearest_atoms_Å": {"B": [1.25, 2.47], "As": [1.66, 2.2]}, "largest_move_of_a_host_atom_Å": 0.31, "the_cell's_moment_μB": 0, "highest_filled_orbital": {"eV": -0.5, "percent_on_the_guest": 1}, "lowest_empty_orbital": {"eV": 1.65, "percent_on_the_guest": 8}}, "0": {"nearest_atoms_Å": {"B": [1.2], "As": [1.68, 2.52, 2.55]}, "largest_move_of_a_host_atom_Å": 0.49, "the_cell's_moment_μB": 1, "moment_on_the_guest_μB": 0.04, "highest_filled_orbital": {"eV": 0.56, "percent_on_the_guest": 11}, "lowest_empty_orbital": {"eV": 1.83, "percent_on_the_guest": 9}}, "-1": {"nearest_atoms_Å": {"B": [1.21, 2.18, 2.18, 2.28]}, "largest_move_of_a_host_atom_Å": 0.64, "the_cell's_moment_μB": 0, "highest_filled_orbital": {"eV": 0.14, "percent_on_the_guest": 10}, "lowest_empty_orbital": {"eV": 2.44, "percent_on_the_guest": 1}}}}}, "structure": {"host": {"relaxed_in": "r²SCAN", "relaxed_by": "our DFT code", "cell": {"a": 4.784}, "sites": [["B", "4a", 0, 0, 0], ["As", "4c", 0.25, 0.25, 0.25]], "starting_structure": "a measured one from the Crystallography Open Database"}, "defect_in_r²SCAN": {"supercell_vectors_Å": [[-7.177, 0.0, 7.177], [0.0, 7.177, 7.177], [-7.177, 7.177, 0.0]], "the_16_nearest_atoms_from_the_guest_by_charge_Å": {"+1": [["B", 1.09, 0.56, -0.2], ["As", -0.36, -0.92, 1.32], ["As", -0.21, 1.72, -1.33], ["B", -1.45, -2.01, -0.04], ["As", 2.21, -0.77, -1.29], ["B", -1.44, 0.45, 2.38], ["B", -1.4, 0.45, -2.45], ["As", 2.17, 1.64, 1.16], ["As", -2.59, -0.75, -1.24], ["B", -1.4, 2.84, -0.05], ["B", 1.03, -1.97, 2.36], ["As", -2.6, 1.63, 1.13], ["B", 0.97, -1.95, -2.44], ["As", -0.21, -3.15, -1.24], ["As", -0.21, -0.75, -3.65], ["B", 0.96, 2.83, 2.34]], "0": [["B", 0.75, 0.71, -0.64], ["As", -0.93, -0.97, 1.02], ["As", -0.64, 1.75, -1.68], ["As", 1.78, -0.68, -1.68], ["As", 1.78, 1.74, 0.74], ["B", -1.9, -1.94, -0.44], ["B", -1.89, 0.51, 2.0], ["B", 0.56, -1.93, 2.0], ["B", -1.83, 0.51, -2.83], ["B", 0.55, -1.88, -2.83], ["B", -1.84, 2.89, -0.44], ["B", 2.94, -1.88, -0.44], ["As", -3.04, -0.69, -1.64], ["B", 0.55, 2.89, 1.95], ["As", -0.65, -3.08, -1.64], ["B", 2.94, 0.51, 1.95]], "-1": [["B", -0.68, 0.68, -0.75], ["B", 1.4, 1.05, 1.31], ["B", -1.06, -1.4, 1.31], ["As", 0.23, 2.27, 0.12], ["As", -2.27, -0.22, 0.12], ["B", 1.4, -1.4, -1.14], ["As", 0.21, -0.21, -2.34], ["As", 0.16, -0.17, 2.47], ["As", 2.56, -0.17, 0.08], ["As", 0.16, -2.56, 0.08], ["B", -1.02, 3.43, 1.29], ["B", -3.43, 1.02, 1.29], ["As", -2.18, 2.17, -2.28], ["B", 1.37, 3.44, -1.1], ["B", -3.44, -1.37, -1.1], ["B", -1.03, -1.36, -3.5]]}}}, "notes": {"on all the methods": ["Charges from +1 to −1 were calculated, in a supercell of 54 atoms whose images lie 10.1 Å apart. There, at one mean-value k-point, away from Γ, VASP relaxed 52 defect structures with PBEsol, and then, with r²SCAN, the best at each charge that the defect held. A relaxation stops, often at its first step in the second functional, once it is predicted to gain under 4 meV more in the first or 8 meV in the second (16 after its first step), and that gain is counted. One that runs out of steps may have up to 50 meV left. The size correction (after Kumagai and Oba) uses a static permittivity of 9.4. Of the structures in PBEsol, 36 began from random places, at charges of +1, 0 and −1. Where PBEsol left other forms near the best there, the lowest few were relaxed in r²SCAN too. Last, four in PBEsol began from the best structure of a nearby charge. That stage found no clearly lower state that is counted. Since the first supercell's size can decide between close structures, one more of them, at a charge of +1, was relaxed in r²SCAN in a larger one too. No clearly lower state came of that.", "Only the nearest neighbours are listed, so longer bonds may be left out.", "Every value leaves out spin–orbit coupling, which in r²SCAN narrows the host's gap by 0.07 eV (5%).", "The host was relaxed with its symmetry kept. On a coarser k-mesh that both codes took, VASP's gap with the supercell's PAW files differs from our DFT code's in HSE06 by +0.004 eV (+0.2%), and in DD-RSH-CAM by +0.047 eV (+2.6%). The conduction-band bottom is set by our DFT code's gap, so depths below it from VASP's cells would change by as much against VASP's own.", "DD-RSH-CAM's share of exact exchange comes from the electronic permittivity in r²SCAN, and wasn't made self-consistent. Fitted to the screening in the random-phase approximation on r²SCAN's bands, its inverse range is 1.37 Å⁻¹.", "The search can still miss a lower structure. In 91 settled defects of a random sample, twelve further random starting structures at each charge that they held lowered the least energy at some Fermi level by over 0.1 eV in 11, in r²SCAN's first supercell. The median of those falls was 0.4 eV (17% of the gap), and the largest 1.9 eV. Counting unstable charges too, 27 of 424 states fell by over 0.1 eV. This record's values include no such further random structures.", "To scale any error here, 0.1 eV is 5.5% of this crystal's gap in HSE06. The tests and other runs of ours that the methods' notes cite mostly used earlier builds of the programs."], "on r²SCAN": ["Aligned by the mean electrostatic potential, HSE06's valence-band top lies 0.30 eV below r²SCAN's, and its conduction-band bottom 0.15 eV above r²SCAN's, whose gap is 1.37 eV with the supercell's settings. Unless it is said below, a deep level stays put while those edges move, so its depth changes by that edge's shift.", "With r²SCAN, VASP also relaxed the states that are stable or nearly so in a larger supercell, of 128 atoms whose images lie 13.5 Å apart, and corrected them likewise. That changed their energies by +0.01 eV at +1, −0.04 eV at 0 and −0.14 eV at −1. In that cell they and the perfect crystal were last relaxed with four k-points in place of one, which by itself changed their energies by up to 0.05 eV. The results include those changes, while the structures and the relaxation that follows a capture are the first cell's. Any other charge takes the change of the nearest one that was repeated. Counting from the valence-band top, the first cell alone gave (+1/0) at 0.72 eV; (0/−1) at 1.15 eV.", "At a charge of +1, it has 1 B at 1.24 Å. At a charge of 0, with one unpaired electron and 68% of the atoms' spin on one As and one B, it has 1 B at 1.22 Å. At a charge of −1, it has 1 B at 1.22 Å.", "At a charge of −1 the defect can capture a hole from the valence-band top, which frees 1.06 eV. The atoms then rearrange, by 4.8 amu^½ Å in mass-weighted distance, and give 0.54 eV to phonons, so the emission peaks at 0.52 eV. An atom moves by 1.5 Å or more, even to the nearest copy of the final structure. Any error in HSE06's gap passes into these energies. With the atoms held, the captured hole's level lies near its band as the supercell's own run has that, which needn't be at the edge from which these energies count. So it may be mixed with that band's states, which would weaken the forces, and the phonons' energy, the Huang–Rhys factor and any emission's width aren't settled. One pair of parabolas doesn't describe so long a move, so the phonons' energy, the Huang–Rhys factor and the barrier can't be trusted. In our tests of an earlier version of this method in GaN, emission peaks were 0.15 to 0.9 eV too low, or 4 to 26% of its gap.", "H₂ is taken as no richer than at 1000 K and 1 bar, and all else is at 0 K.", "The chemical potentials rest on energies at 0 K in r²SCAN, by our DFT code, of the elements, the host and any competing phases, each relaxed within its symmetry and searched for lower magnetic states in small cells. Those phases were picked from lists of known and predicted crystals by earlier calculations and learned potentials' estimates, so one may have been missed. Unmeasured cells that seem to be only the host with a little of the guest weren't counted."], "on HSE06": ["Our DFT code then relaxed the perfect cell and three of the defect's structures in HSE06, on the same lattice. The perfect cell's atoms hardly moved. The valence-band top is the perfect cell's highest level, moved by HSE06's step from its k-point to the true top, and the gap of 1.8 eV is HSE06's by our DFT code.", "At each structure's end our DFT code searched for a lower electronic state, with the net spin free. The atoms were held in that search, so it can miss a state that is lower only once they have moved. For the states that count it found none more than 0.03 eV lower.", "With r²SCAN, VASP also relaxed the states that are stable or nearly so in a larger supercell, of 128 atoms whose images lie 13.5 Å apart, and corrected them likewise. That changed their energies by +0.01 eV at +1, −0.04 eV at 0 and −0.14 eV at −1. In that cell they and the perfect crystal were last relaxed with four k-points in place of one, which by itself changed their energies by up to 0.05 eV. HSE06 wasn't run in that cell, and its energies at those charges are given the same changes. Any other charge takes the change of the nearest one that was repeated.", "As the Fermi level rises through the gap, the defect's charge goes from +1 to 0, then −1. (+1/0) lies 0.70 eV above the valence-band top and 1.13 eV below the conduction-band bottom. (0/−1) lies 0.97 eV above the valence-band top and 0.86 eV below the conduction-band bottom.", "Counting from the valence-band top, the study from r²SCAN's energies, in the same gap, has (+1/0) at 0.67 eV; (0/−1) at 1.06 eV.", "At a charge of +1, it has 1 B at 1.25 Å. At a charge of 0, with one unpaired electron and 37% of the atoms' spin on one As, it has 1 B at 1.20 Å. At a charge of −1, it has 1 B at 1.21 Å.", "The defect's own relaxation in HSE06 gained 0.00 eV at +1, 0.01 eV at 0 and 0.01 eV at −1.", "From H₂ gas at 1000 K and 1 bar, whatever else that would form, H⁺ costs 2.44 eV with the Fermi level at the valence-band top.", "At a charge of −1 the defect can capture a hole from the valence-band top, which frees 0.97 eV. The atoms then rearrange, by 5.0 amu^½ Å in mass-weighted distance, and give 0.56 eV to phonons, so the emission peaks at 0.40 eV. An atom moves by 1.5 Å or more, even to the nearest copy of the final structure. Any error in HSE06's gap passes into these energies. With the atoms held, the captured hole's level lies near its band as the supercell's own run has that, which needn't be at the edge from which these energies count. So it may be mixed with that band's states, which would weaken the forces, and the phonons' energy, the Huang–Rhys factor and any emission's width aren't settled. One pair of parabolas doesn't describe so long a move, so the phonons' energy, the Huang–Rhys factor and the barrier can't be trusted. By these energies so much of what the capture frees goes to phonons that it would hardly give light, so its peak is only for information. This hybrid's light, as it's calculated here, wasn't checked against measurement.", "The search can miss holes that are trapped on separate anions, and the hybrid was given a further start for them only where its notes say so, on one choice of atoms. So a state with several holes may lie lower than any here, by some tenths of an eV or more, which would move or add levels on the valence band's side."], "on DD-RSH-CAM": ["Our DFT code then relaxed the perfect cell and three of the defect's structures in DD-RSH-CAM, on the same lattice. The perfect cell's atoms hardly moved. The valence-band top is the perfect cell's highest level, moved by DD-RSH-CAM's step from its k-point to the true top, and the gap of 1.8 eV is DD-RSH-CAM's by our DFT code. DD-RSH-CAM's share of exact exchange falls from 100% at short range to 11% at long range, which is the inverse of the crystal's electronic permittivity, and is half way between at 0.3 Å.", "At each structure's end our DFT code searched for a lower electronic state, with the net spin free. The atoms were held in that search, so it can miss a state that is lower only once they have moved. For the states that count it found none more than 0.03 eV lower.", "With r²SCAN, VASP also relaxed the states that are stable or nearly so in a larger supercell, of 128 atoms whose images lie 13.5 Å apart, and corrected them likewise. That changed their energies by +0.01 eV at +1, −0.04 eV at 0 and −0.14 eV at −1. In that cell they and the perfect crystal were last relaxed with four k-points in place of one, which by itself changed their energies by up to 0.05 eV. DD-RSH-CAM wasn't run in that cell, and its energies at those charges are given the same changes. Any other charge takes the change of the nearest one that was repeated.", "As the Fermi level rises through the gap, the defect's charge goes from +1 to 0, then −1. (+1/0) lies 0.72 eV above the valence-band top and 1.07 eV below the conduction-band bottom. (0/−1) lies 0.97 eV above the valence-band top and 0.82 eV below the conduction-band bottom.", "Counting from the valence-band top, the study from r²SCAN's energies, in HSE06's gap of 1.8 eV, has (+1/0) at 0.67 eV; (0/−1) at 1.06 eV. That puts (+1/0) 1.16 eV and (0/−1) 0.77 eV below HSE06's conduction-band bottom.", "At a charge of +1, it has 1 B at 1.25 Å. At a charge of 0, with one unpaired electron and 36% of the atoms' spin on one As, it has 1 B at 1.20 Å. At a charge of −1, it has 1 B at 1.21 Å.", "The defect's own relaxation in DD-RSH-CAM gained 0.00 eV at +1, 0.01 eV at 0 and 0.01 eV at −1.", "From H₂ gas at 1000 K and 1 bar, whatever else that would form, H⁺ costs 2.42 eV with the Fermi level at the valence-band top.", "At a charge of −1 the defect can capture a hole from the valence-band top, which frees 0.97 eV. Its luminescence isn't settled, since a carrier has a wide orbital, which in so small a cell gains too much by exchange with itself, so these numbers are only for information. The atoms then rearrange, by 5.0 amu^½ Å in mass-weighted distance, and give 0.55 eV to phonons, so the emission peaks at 0.42 eV. An atom moves by 1.5 Å or more, even to the nearest copy of the final structure. By the forces that set off that motion, the phonons' mean energy is 32 meV, and so the Huang–Rhys factor is 17. That makes the band 0.31 eV wide at half its height in the cold, and 0.42 eV at 300 K. The two states' parabolas cross 0.08 eV up, which is the classical barrier to capture without light. Any error in DD-RSH-CAM's gap passes into these energies.", "The search can miss holes that are trapped on separate anions, and the hybrid was given a further start for them only where its notes say so, on one choice of atoms. So a state with several holes may lie lower than any here, by some tenths of an eV or more, which would move or add levels on the valence band's side."]}, "run_times": ["HSE06 single point, with a search for lower states, in our DFT code, 2 runs (54 to 55 atoms): 355 to 594 s each on 8 vCPUs (Intel Xeon).", "HSE06 relaxation, with a search for lower states, in our DFT code, 5 runs (54 to 55 atoms): 198 to 766 s each on 8 vCPUs (AMD EPYC, Intel Xeon).", "HSE06 band edges of the host in our DFT code (2 atoms): 8 s on 16 vCPUs (Intel Xeon).", "DD-RSH-CAM single point, with a search for lower states, in our DFT code, 2 runs (54 to 55 atoms): 320 to 323 s each on 8 vCPUs (AMD EPYC, Intel Xeon).", "DD-RSH-CAM relaxation, with a search for lower states, in our DFT code, 5 runs (54 to 55 atoms): 372 to 1,227 s each on 8 vCPUs (Intel Xeon).", "DD-RSH-CAM band edges of the host in our DFT code (2 atoms): 10 s on 16 vCPUs (Intel Xeon).", "HSE06 single point of a reference in our DFT code (2 atoms): 5 s on 8 vCPUs (AMD EPYC).", "DD-RSH-CAM single point of a reference in our DFT code (2 atoms): 9 s on 8 vCPUs (Intel Xeon).", "r²SCAN single point, with a search for lower states, in our DFT code, 4 runs (54 to 55 atoms): 45 to 73 s each on 8 vCPUs (Intel Xeon).", "r²SCAN single point of a reference in our DFT code (2 atoms): 4 s on 8 vCPUs (AMD EPYC).", "G₀W₀ of the host in our DFT code (2 atoms): 19 s on 16 vCPUs (Intel Xeon).", "G₀W₀ of a doped supercell in our DFT code, 2 runs (55 atoms): 33 to 35 s each on 16 vCPUs (Intel Xeon)."]}